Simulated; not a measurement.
{"formula": "InIrSe3", "space_group": "R-3", "property": "Seebeck coefficient against doping and temperature", "of": {"carriers": "holes"}, "method": {"name": "Boltzmann equation at a constant relaxation time, on HSE06's bands with spin–orbit coupling, as our own script fitted them to its levels and r²SCAN's", "program": "The DFT code and BoltzTraP2 26.3.1", "known_error": "In our tests on 16 doped crystals with gaps under 1 eV in r²SCAN, it missed 66 measured coefficients by 20 μV/K in the median, and nine in ten by under 70."}, "notes": ["BoltzTraP2 interpolated the bands from 259 k-points that symmetry leaves distinct, and misses further points near the edges by about 1 meV.", "Each mass is that of one parabolic band with as many holes and the same conductivity or Seebeck coefficient. Those are of the holes alone, and count the undoped crystal's own among them.", "The values without an axis are for grains of all orientations side by side.", "While one sign of carrier conducts, the coefficient depends on how the relaxation time changes with energy, and not on its length. The second set of values has scattering in proportion to the density of states, which in doped crystals missed measurements by more, nearly always falling short, and sometimes had the wrong sign.", "Doping only moves the Fermi level in the static crystal's bands, which is crude at 10²¹ per cm³. Phonon drag and polarons are left out, and whether the crystal can be so doped or so heated isn't calculated."], "caution": "Some of these results are doubtful; see the notes after them.", "structure": {"cell": {"a": 6.573, "c": 19.561}, "sites": [["In", "3a", 0, 0, 0], ["In", "3b", 0, 0, 0.5], ["Ir", "6c", 0, 0, 0.1743], ["Se", "18f", 0.0161, 0.3159, 0.9021]], "relaxed_in": "r²SCAN+rVV10", "starting_structure": "a calculated one from the Alexandria database"}, "values": {"net_doping_per_cm3": [1e+18, 1e+19, 1e+20, 1e+21], "seebeck_coefficient_microvolt_per_K": {"300 K": [728, 530, 333, 146], "600 K": [707, 581, 383, 182], "900 K": [-230, 413, 399, 200]}, "seebeck_coefficient_with_scattering_by_density_of_states_microvolt_per_K": {"300 K": [667, 469, 278, 127], "600 K": [-607, 428, 372, 184], "900 K": [-342, -443, 160, 203]}, "seebeck_coefficient_by_axis_microvolt_per_K": {"a": {"300 K": [729, 531, 334, 146], "600 K": [724, 582, 384, 183], "900 K": [-142, 464, 400, 199]}, "c": {"300 K": [723, 525, 329, 144], "600 K": [643, 577, 380, 180], "900 K": [-366, 250, 398, 202]}}, "conductivity_over_relaxation_time_1e18_per_ohm_m_s": {"300 K": [0.017, 0.17, 1.7, 15], "600 K": [0.014, 0.13, 1.3, 12], "900 K": [0.12, 0.13, 1.1, 10]}, "conductivity_over_relaxation_time_by_axis_1e18_per_ohm_m_s": {"a": {"300 K": [0.02, 0.2, 2.0, 18], "600 K": [0.016, 0.16, 1.6, 15], "900 K": [0.11, 0.15, 1.3, 12]}, "c": {"300 K": [0.01, 0.1, 1.0, 9.1], "600 K": [0.0087, 0.08, 0.79, 7.3], "900 K": [0.15, 0.093, 0.65, 6.0]}}, "undoped_seebeck_coefficient_microvolt_per_K": {"600 K": -443, "900 K": -295}, "undoped_seebeck_coefficient_with_scattering_by_density_of_states_microvolt_per_K": {"600 K": -510, "900 K": -314}, "undoped_seebeck_coefficient_by_axis_microvolt_per_K": {"a": {"600 K": -396, "900 K": -228}, "c": {"600 K": -522, "900 K": -390}}, "undoped_conductivity_over_relaxation_time_1e18_per_ohm_m_s": {"600 K": 0.01, "900 K": 0.16}, "undoped_conductivity_over_relaxation_time_by_axis_1e18_per_ohm_m_s": {"a": {"600 K": 0.0097, "900 K": 0.14}, "c": {"600 K": 0.011, "900 K": 0.19}}, "undoped_carriers_of_each_sign_per_cm3": {"600 K": 6.7e+16, "900 K": 1.4e+18}, "fermi_level_below_the_valence_band_top_eV": {"300 K": [-0.15, -0.1, -0.03, 0.04], "600 K": [-0.37, -0.25, -0.13, 0.01], "900 K": [-0.54, -0.41, -0.23, -0.04]}, "conductivity_mass_in_electron_masses": {"300 K": [1.7, 1.7, 1.7, 1.9], "600 K": [2.1, 2.1, 2.2, 2.3], "900 K": [2.6, 2.6, 2.6, 2.8]}, "seebeck_mass_in_electron_masses": {"300 K": [6.1, 6.2, 6.2, 5.9], "600 K": [4.6, 4.6, 4.6, 4.1], "900 K": [3.5, 3.5, 3.5, 3.2]}, "highest_power_factor_over_relaxation_time_1e10_W_per_m_K2_s": {"300 K": 33, "600 K": 41, "900 K": 40}, "doping_at_that_power_factor_per_cm3": {"300 K": 7e+20, "600 K": 9e+20, "900 K": 1e+21}, "seebeck_coefficient_at_that_power_factor_microvolt_per_K": {"300 K": 170, "600 K": 192, "900 K": 200}, "gap_of_these_bands_eV": 0.73}, "ground_state": {"method": "r²SCAN+rVV10", "program": "dft", "energy_above_hull_meV_per_atom": 63, "magnetic_order": "none"}, "notes_on_the_results": {"notes": ["The bands are r²SCAN's, corrected by a fit to HSE06's own levels at 58 k-points. Near the edges the fit misses a point that is left out of it by about 21 meV, on average.", "The bands have a gap of 0.73 eV, against a gap of 0.31 eV in r²SCAN with spin–orbit coupling. HSE06 was made self-consistent on a thin k-mesh, which can widen a narrow gap by about 0.05 eV.", "Within 0.3 eV of their top, the valence bands have maxima at a point near k = (0.46, −0.07, 0.9) (6 valleys), at the zone-boundary point k = (0, 0.5, 1) (3 valleys, 0.24 eV lower) and at a point near k = (0.03, 0.1, 1.47) (one valley, 0.25 eV lower). Here k is in the reciprocal axes of the conventional cell. Near the valence band's top the fit misses one of HSE06's own levels by 77 meV, so a valley there may be only the fit's, and the holes' masses and coefficients may be well off. Valleys with a barrier of under 15 meV between them count as one.", "The undoped crystal's own electrons and holes change the coefficient by 10 μV/K or more up to 10¹⁸ per cm³ at 600 K and up to 10¹⁹ at 900 K, and the second set's often at heavier doping and lower temperature too. Those values, of which some even have their sign reversed, hang on the gap, and on giving electrons and holes the same relaxation time.", "The undoped values hang on the gap, and the coefficient above all on the assumption that electrons and holes have the same relaxation time. At 600 K they hold only for a perfect crystal, since a real one's defects can outnumber so few carriers. At 300 K the gap is too wide for the sums to give them.", "The highest power factor is sought among the dopings of 10¹⁷ to 10²¹ per cm³ that give the coefficient the carriers' own sign, and leave the Fermi level within 0.5 eV of the gap. At 900 K it is still rising at one of those limits.", "The remaining notes are on the crystal's structure and ground state.", "In r²SCAN+rVV10, a gap as narrow as this crystal's is often half the real one, or less."]}, "run_times": {"this_property": ["r²SCAN single point, 2 runs (10 atoms): 8 s (50 k-points) and 17 s (196 k-points) on 4 vCPUs (AMD EPYC).", "r²SCAN single point with band energies (10 atoms, 100 k-points, bands at 91 k-points): 11 s on 16 vCPUs (AMD EPYC).", "r²SCAN single point with band energies, 3 runs (10 atoms, 100 k-points): from 12 s (bands at 15 k-points) to 15 s (bands at 27 k-points) on 4 vCPUs (AMD EPYC), summing to 40 s.", "r²SCAN+SOC single point with band energies, 8 runs (10 atoms, 98 k-points): from 14 s (bands at 4 k-points) to 52 s (bands at 78 k-points) on 16 vCPUs (Intel Xeon), summing to 3.9 min.", "Gaussian-process model of a hybrid's correction to the bands, 5 runs: 1 to 2 s each on 4 vCPUs (AMD EPYC), summing to 9 s.", "HSE06+SOC single point with band energies, 4 runs (10 atoms, 16 k-points, light settings): from 3.3 min (bands at 12 k-points) to 5.7 min (bands at 18 k-points) on 16 vCPUs (Intel Xeon), summing to 17 min.", "BoltzTraP2, band interpolation and Boltzmann transport (10 atoms, 7 bands, 259 irreducible k-points): 15 s on 4 vCPUs (AMD EPYC).", "BoltzTraP2, band interpolation and search for valleys (10 atoms, 7 bands, 259 irreducible k-points): 12 s on 4 vCPUs (AMD EPYC).", "Together these used 5.7 vCPU-hours."]}}